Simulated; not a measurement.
{"formula": "Gd2CF2", "space_group": "P-3m1", "property": "infrared spectrum", "method": {"name": "r²SCAN, from the harmonic vibrations at Γ and the Born charges, with those charges from Berry phases, and with the electronic permittivity in HSE06", "program": "dft", "known_error": "In our tests of r²SCAN on 200 measured infrared and Raman lines of 41 crystals, half of the frequencies were within 1.6% and nine in ten within 7%, soft ones worst, but no intensity was compared with a measurement; none of those tests was on a magnet."}, "notes": ["In our tests HSE06's electronic permittivity was 5% below the measured one in MnO, and 7 to 25% below PBEsol+U's in four oxides.", "By symmetry, the optical modes are 2A1g + 2Eg, seen in Raman spectra alone; and 2A2u + 2Eu, seen in infrared spectra alone.", "Only a few kinds of bond are examined in naming a mode's motion, so it may also stretch others.", "The magnetic order has less symmetry than the atoms, and the modes are averaged over its domains, so any splitting that it causes is left out.", "The lines are at their harmonic, transverse frequencies. Stability away from Γ wasn't calculated. Intensities are areas, averaged over directions and for a mole of the formula as it's written. A relative one has the largest as 100, and is null where symmetry forbids the line. Brackets give the direction of the field that is absorbed. Only the main shares of the kinetic energy are given.", "The remaining notes are on the crystal's structure and ground state.", "The gap in r²SCAN is typically 20 to 30% too narrow, by our tests.", "r²SCAN can choose the wrong magnetic order, or give one to a crystal that really has none."], "values": {"infrared_active_lines": 4, "strongest_line_cm-1": 193, "its_intensity_km_per_mol": 2925, "total_intensity_km_per_mol": 5848, "highest_polar_longitudinal_frequency_cm-1": 562, "lines": [{"frequency_cm-1": 99, "symmetry": "Eg", "relative_intensity": null, "raman_active": true, "kinetic_energy": "Gd 99%"}, {"frequency_cm-1": 191, "symmetry": "A1g", "relative_intensity": null, "raman_active": true, "kinetic_energy": "Gd 93%"}, {"frequency_cm-1": 193, "symmetry": "Eu (⊥ c)", "relative_intensity": 100, "raman_active": false, "kinetic_energy": "F 68%, C 18%", "motion": "stretches Gd–F"}, {"frequency_cm-1": 199, "symmetry": "A2u (∥ c)", "relative_intensity": 25, "raman_active": false, "kinetic_energy": "F 83%", "motion": "stretches Gd–F"}, {"frequency_cm-1": 312, "symmetry": "Eg", "relative_intensity": null, "raman_active": true, "kinetic_energy": "F 99%", "motion": "stretches Gd–F"}, {"frequency_cm-1": 328, "symmetry": "Eu (⊥ c)", "relative_intensity": 71, "raman_active": false, "kinetic_energy": "C 79%, F 21%", "motion": "stretches Gd–C"}, {"frequency_cm-1": 340, "symmetry": "A1g", "relative_intensity": null, "raman_active": true, "kinetic_energy": "F 93%", "motion": "stretches Gd–F"}, {"frequency_cm-1": 528, "symmetry": "A2u (∥ c)", "relative_intensity": 5, "raman_active": false, "kinetic_energy": "C 92%", "motion": "stretches Gd–C"}]}, "structure": {"cell": {"a": 3.723, "c": 6.435}, "sites": [["Gd", "2d", "1/3", "2/3", 0.2146], ["C", "1a", 0, 0, 0], ["F", "2d", "1/3", "2/3", 0.6128]], "relaxed_in": "r²SCAN", "starting_structure": "a calculated one from the Materials Project"}, "ground_state": {"method": "r²SCAN", "program": "dft", "energy_above_hull_meV_per_atom": 0, "magnetic_order": "antiferromagnetic"}, "notes_on_the_results": {"notes": ["The Born charges, as means over directions and each element's atoms, are 3.78 for Gd, −3.93 for C and −1.81 for F. A line's dipole needn't follow from the mean Born charges, since their principal values run from −4.96 to −1.87 for C."]}, "run_times": {"this_property": ["r²SCAN finite-difference Γ-point phonons with their ground state (10 atoms, 168 k-points, spin-polarised): 4.1 min on 16 vCPUs (Intel Xeon).", "r²SCAN single point with Berry-phase polarisation, 11 runs (10 atoms, 360 k-points, spin-polarised): 12 to 42 s each on 16 vCPUs (AMD EPYC), summing to 5.6 min.", "HSE06 single point (10 atoms, 48 k-points, spin-polarised): 27 s on 16 vCPUs (AMD EPYC).", "HSE06 DFPT permittivity and Born charges with their ground state (10 atoms, 48 k-points, further k-points of its own for the field's response, spin-polarised): 4.5 min on 32 vCPUs (AMD EPYC).", "Together these used 5.1 vCPU-hours."]}}